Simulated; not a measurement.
{"formula": "YScCF2", "space_group": "P3m1", "property": "Pockels effect", "method": {"name": "r²SCAN perturbation theory for χ⁽²⁾, the Raman tensors, the Born charges and the vibrations at Γ, in a clamped cell at 0 K and at low optical frequency", "program": "The DFT code, with our own scripts for combining those by Veithen, Gonze and Ghosez's formula", "known_error": "In our tests on three crystals whose gaps in r²SCAN are under 1.5 eV, CdSe's r was 0.9 times the measured one, GaAs's 1.4 times, and CuCl's had the wrong sign."}, "notes": ["r is in Voigt's notation, with x along a and z along c. Symmetry gives the entries that aren't listed, and all change sign in the inverted crystal.", "Each largest value is over all polarisations of the light and directions of the field. The field's sense, which isn't given, is the one that makes r positive, and its parts' signs follow that.", "A field E changes the refractive index n by −n³rE/2.", "The remaining notes are on the crystal's structure and ground state.", "The gap in r²SCAN is typically 20 to 30% too narrow, by our tests."], "values": {"largest_r_pm_per_V": 4.1, "largest_n3r_pm_per_V": 79.3, "largest_n3r_over_the_permittivity_along_the_field_pm_per_V": 2.69, "of_the_largest_r": {"light_polarised": "at θ = 69° from z and φ = 30° from x", "field": "at θ = 84° from z and φ = 30° from x", "electrons_part_pm_per_V": 1.09, "ions_part_pm_per_V": 3.01, "clamped_permittivity_along_the_field": 32.3, "vibrations_that_give_most": [{"frequency_cm-1": 223, "part_pm_per_V": 1.47, "kinetic_energy": "70% on F, 14% on Y and 12% on Sc"}, {"frequency_cm-1": 394, "part_pm_per_V": 0.88, "kinetic_energy": "89% on C"}, {"frequency_cm-1": 164, "part_pm_per_V": 0.69, "kinetic_energy": "63% on Sc and 34% on Y"}]}, "of_the_largest_n3r": {"light_polarised": "at θ = 80° from z and φ = 30° from x", "field": "at θ = 79° from z and φ = 30° from x", "refractive_index": 2.72, "r_pm_per_V": 3.94, "electrons_part_pm_per_V": 1.2, "ions_part_pm_per_V": 2.74, "vibrations_that_give_most": [{"frequency_cm-1": 223, "part_pm_per_V": 1.34, "kinetic_energy": "70% on F, 14% on Y and 12% on Sc"}, {"frequency_cm-1": 394, "part_pm_per_V": 0.81, "kinetic_energy": "89% on C"}]}, "of_the_largest_n3r_over_the_permittivity": {"light_polarised": "at θ = 82° from z and φ = 30° from x", "field": "at θ = 45° from z and φ = 30° from x", "refractive_index": 2.735, "r_pm_per_V": 3.21, "electrons_part_pm_per_V": 0.87, "ions_part_pm_per_V": 2.34, "clamped_permittivity_along_the_field": 24.5, "vibrations_that_give_most": [{"frequency_cm-1": 210, "part_pm_per_V": 1.12, "kinetic_energy": "73% on F and 22% on Y"}, {"frequency_cm-1": 223, "part_pm_per_V": 0.94, "kinetic_energy": "70% on F, 14% on Y and 12% on Sc"}]}, "r_pm_per_V": {"r22": -3.4, "r33": -2.17, "r51": 1.67, "r13": 0.82}, "electrons_parts_pm_per_V": {"r22": -1.26, "r33": -1.38, "r51": 0.03, "r13": 0.02}, "ions_parts_pm_per_V": {"r22": -2.14, "r33": -0.79, "r51": 1.64, "r13": 0.8}, "refractive_indices_for_light_polarised": {"across c": 2.756, "along c": 2.021}}, "structure": {"cell": {"a": 3.522, "c": 6.194}, "sites": [["Y", "1a", 0, 0, 0], ["Sc", "1b", "1/3", "2/3", 0.4204], ["C", "1c", "2/3", "1/3", 0.2208], ["F", "1a", 0, 0, 0.5801], ["F", "1b", "1/3", "2/3", 0.8148]], "relaxed_in": "r²SCAN", "starting_structure": "a calculated one from the Open Quantum Materials Database"}, "ground_state": {"method": "r²SCAN", "program": "dft", "energy_above_hull_meV_per_atom": 61, "magnetic_order": "none"}, "notes_on_the_results": {"notes": ["The electrons' response keeps r²SCAN's own gap, which is about 1.5 eV on its k-mesh, though a mesh can miss the band edges. The cell is clamped, as above its acoustic resonances, so the part that a piezoelectric strain adds is left out."]}, "run_times": {"this_property": ["r²SCAN DFPT Raman tensors and χ⁽²⁾ with their ground state (5 atoms, 196 k-points, 726-point k-mesh for the density and further k-points of its own for the field's response): 32 s on 16 vCPUs (AMD EPYC).", "r²SCAN DFPT Γ-point phonons, permittivity and Born charges with their ground state (5 atoms, 243 k-points, further k-points of its own for the field's response): 58 s on 4 vCPUs (Intel Xeon).", "Together these used 12 vCPU-minutes."]}}